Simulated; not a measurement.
{"formula": "Dy3NiGaSe7", "space_group": "P6_3", "property": "refractive index and optical absorption", "method": {"name": "r²SCAN by independent particles, moved to HSE06's gap, without excitons, local fields, phonons or spin–orbit coupling", "program": "our DFT code", "known_error": "We have no test on magnets or with 4f electrons held in the core, and in our tests on 54 other crystals with direct gaps over 1.2 eV, it missed the refractive index measured below the gap by 3% on average."}, "notes": ["In a magnet one shift for all transitions is crude, and those within an ion's own shell, which colour many such crystals, are missing. The 4f electrons of Dy are held in the core, so every transition from or to them is missing, and the real crystal can absorb light below these onsets.", "HSE06 can open a false gap in a magnetic chalcogenide, pnictide or intermetallic compound of V, Cr, Fe, Co or Ni that is really a metal, or make a real gap far too wide: in one of our tests three times the measured one.", "The onsets share the error of HSE06's gap. In our tests on 44 magnetic insulators of 3d metals, HSE06 missed the measured gap, mostly an edge of absorption, by 0.7 eV on average, and was usually too wide.", "The remaining notes are on the crystal's structure and ground state.", "Dy is calculated as trivalent, with its 4f electrons held in the core, so their moment and levels are left out. Its PAW file is pslibrary's, regenerated with an added f projector that was set by agreement with VASP.", "r²SCAN can choose the wrong magnetic order, or give one to a crystal that really has none."], "caution": "Some of these results are doubtful; see the notes after them.", "structure": {"cell": {"a": 9.965, "c": 6.469}, "sites": [["Dy", "6c", 0.1597, 0.376, 0], ["Ni", "2a", 0, 0, 0.1676], ["Ga", "2b", "1/3", "2/3", 0.5761], ["Se", "2b", "1/3", "2/3", 0.2079], ["Se", "6c", 0.0841, 0.5631, 0.7327], ["Se", "6c", 0.1047, 0.235, 0.404]], "relaxed_in": "r²SCAN", "starting_structure": "a calculated one from the Materials Project"}, "values": {"refractive_index_at_long_wavelengths": 2.73, "electronic_permittivity": 7.43, "refractive_index_at_589_nm": 3.01, "refractive_index_at_589_nm_by_polarisation": {"across c": 2.97, "along c": 3.09}, "birefringence_at_long_wavelengths": 0.048, "birefringence_at_589_nm": 0.123, "abbe_number": null, "onset_of_direct_absorption_at_1_per_μm_eV": 2.32, "onset_above_band_gap_eV": 0.11, "onset_of_direct_absorption_at_10_per_μm_eV": 2.42, "direct_absorption_at_589_nm_per_μm": 0, "efficiency_of_an_ideal_solar_cell_0.5_μm_thick_by_direct_absorption_percent": 15.3}, "ground_state": {"method": "r²SCAN", "program": "our DFT code", "energy_above_hull_meV_per_atom": 26, "magnetic_order_without_4f_moments": "antiferromagnetic"}, "notes_on_the_results": {"notes": ["Every transition is moved up by 0.95 eV, which makes the least direct gap 2.28 eV, as in HSE06. The band gap in HSE06 is 2.22 eV, and without phonons nothing is absorbed between the two.", "The transition across r²SCAN's least direct gap is weak: its Kane energy 2|p|²/m is 0.02 eV, as a mean over polarisations (0.03 across c and 0.00 along c). The first transition at that point whose mean Kane energy is 1 eV or more lies 1.69 eV higher.", "The polarisations' onsets lie close together: their spread, from where one reaches 1 per μm to where all do, is 0.01 eV.", "Up to 9 eV, the mean ε₂, smoothed by 0.1 eV, has peaks of 2.3 at 2.5 eV and 12 at 5.3 eV.", "The mean index rises by 0.0250 from 656 to 486 nm, for an Abbe number of 80.6, which doesn't count, since the crystal absorbs at or near those wavelengths.", "Sunlight (AM1.5G) offers 10.3 mA/cm² above the band gap of 2.22 eV, of which a film 500 nm thick on a mirror, with no reflection at its front, absorbs 8.7 by direct transitions. With only the radiative loss of a perfect absorber with that gap, a film's efficiency would be 15.3%.", "The order of its spins splits polarisations that the given structure makes alike, so the spread of the onsets is unsure, and the birefringence may owe something to that order.", "The remaining notes are on the crystal's structure and ground state.", "Without a U, the gap in r²SCAN of a compound with moments on an open d shell can be several times too narrow."]}, "run_times": {"this_property": ["Our DFT code, HSE06 single point with band energies (48 atoms, 4 k-points, bands at 3 k-points, spin-polarised): 26 min on 32 vCPUs (AMD EPYC).", "Our DFT code, r²SCAN single point with independent-particle optics (48 atoms, 40 k-points, 637 bands, k·p interpolation between the k-points, spin-polarised): 6.4 min on 32 vCPUs (AMD EPYC).", "Our DFT code, r²SCAN single point with independent-particle optics (48 atoms, 40 k-points, 1 k-point for the optics, 149 empty bands, spin-polarised): 17 min on 16 vCPUs (AMD EPYC).", "Together these used 22 vCPU-hours."]}}